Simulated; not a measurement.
{"material": "HfO2 with Sc on 6.25% of the cation sites and Nb on 6.25% of the cation sites, stress-free", "series": ["Fluorite oxides with 2 Sc on cation sites and 2 Nb on cation sites, in a cell of 32 formula units, stress-free: the host changes", "HfO2 with 2 X on cation sites and 2 Nb on cation sites, in a cell of 32 formula units, stress-free: the element X changes", "HfO2 with n Sc on cation sites and n Nb on cation sites, in a cell of 32 formula units, stress-free: the number n changes", "HfO2 with 2 Sc on cation sites and 2 X on cation sites, in a cell of 32 formula units, stress-free: the element X changes"], "method": "Plane-wave PAW DFT in our DFT code, with static nuclei, in a neutral periodic cell of 32 formula units, Hf28Sc2Nb2O64. Structures were searched with the learned potential PET-MAD, which also proposed the steps, and relaxed on r²SCAN+rVV10's forces at the k-point (¼, ¼, ¼). Values in r²SCAN, PBEsol and LDA are each relaxed again in that functional, on its own lattice, and HSE06's are single points on the r²SCAN+rVV10 structures. Energies, gaps and charges are taken on four k-points that include Γ, after a search for lower electronic states, which also tries spin in the main method, and in the others if the gap is narrow. A gap is between the last filled and the first empty level there, a defect's included. The smooth cutoff is centred at 570 eV, or 510 eV in HSE06. The cell's edges are free and its angles held, but for the monoclinic phase's own. The polar phase's long axis is a, its polar and spacer layers alternate along b, and its polar axis is c. Space groups are those of the pure oxides. Each phase was tested for a plateau by relaxing its atoms further, towards 0.001 eV/Å, and then its cell if they moved, and any fall of over 0.5 meV per formula unit was kept. The cations are in one fixed quasi-random arrangement. Coordinations are Hoppe's effective ones, with their weighted bond lengths. The search for the tetragonal phase leans against forms in which Hf and Zr lose their eighth bond, and of two searches for a sevenfold phase, one that keeps it whole is preferred to one that half collapses. Two cells' levels are lined up by the mean electrostatic potential at their O atoms. There is no vibrational, surface or interface energy.", "known_errors": ["The checks against measurements give mean differences, for r²SCAN+rVV10 unless another method is named. Our marks were set beforehand. A value's is in brackets, and changes between compositions or stresses have to be within 50% of their size, with 80% going the right way.", "The polar phase's lattice constants, against measured ones of HfO2 with Ce, Y or Zr and of ZrO2: 0.6% off on 16 values (mark 1%). This met our marks.", "The HSE06 gap, against a film of Hf0.5Zr0.5O2: 6% too high on 1 value (mark 10%). This met our marks.", "The tetragonal phase's energy over the monoclinic's at 0 K, against the heats of that change in hot HfO2 and ZrO2: 28% too high on 2 values (mark 30%); the change is 98% off. This missed our marks.", "Whether the dopants with which one lab found a high remanent polarisation (Y, La, Sr, Ba, Nd, Sm and Er) favour polar over monoclinic HfO2, at 6.25%, more than those with a low one (Al, Ga, In, Mg, Co and Ni): 42 of 42 pairs go the right way. This met our marks. The order within either group wasn't tested.", "Which way HfO2's phases move with more Y, Sr, Ba, Mg or Ce, against experiment: 5 of 6 go the right way. This met our marks. The wrong one is Mg's.", "Other dopants weren't checked, nor the effects of vacancies or strain.", "VASP's r²SCAN+rVV10 differs by 6% on 23 energies (of 36 meV per formula unit on average).", "In undoped crystals, on 33 energies (of 47 meV per formula unit on average), the differences from the RPA are 6% for r²SCAN+rVV10, 33% for r²SCAN, 13% for PBEsol, 35% for LDA and 50% for HSE06.", "A doped cell's stress-free phases are searched twice, the second time harder. So a lower form may remain.", "Another quasi-random arrangement of the dopants changed 84 energies between phases by 24% on average, and 28 meV per formula unit at most."], "energy_over_the_polar_phase_meV_per_formula_unit": {"monoclinic (P2₁/c)": {"r²SCAN+rVV10": -44.0, "r²SCAN": -60.9, "PBEsol": -60.6, "LDA": -49.9, "HSE06": -68.5, "methods_agree_on_the_sign": "yes"}, "antipolar orthorhombic (Pbca)": {"r²SCAN+rVV10": -17.0, "r²SCAN": -12.9, "PBEsol": -14.0, "LDA": -16.3, "HSE06": -9.9, "methods_agree_on_the_sign": "yes"}, "tetragonal (P4₂/nmc)": {"r²SCAN+rVV10": 69.5, "r²SCAN": 67.2, "PBEsol": 64.5, "LDA": 64.7, "HSE06": 61.7, "methods_agree_on_the_sign": "yes"}, "non-polar orthorhombic (Pbcn)": {"r²SCAN+rVV10": 56.5, "r²SCAN": 11.9, "PBEsol": 53.6, "LDA": 114.1, "HSE06": -14.6, "methods_agree_on_the_sign": "no"}}, "lowest_of_these": {"r²SCAN+rVV10": "monoclinic", "r²SCAN": "monoclinic", "PBEsol": "monoclinic", "LDA": "monoclinic", "HSE06": "monoclinic"}, "r²SCAN+rVV10_over_the_polar_phase_in_two_other_quasi_random_arrangements_searched_once_meV_per_formula_unit": [{"monoclinic": -47.5, "antipolar": -18.5, "tetragonal": 57.8, "Pbcn": 50.1}, {"monoclinic": -43.7, "antipolar": -18.8, "tetragonal": 73.0, "Pbcn": 54.5}], "changes": {"from": "HfO2, stress-free", "the monoclinic (P2₁/c) phase's energy over the polar phase's, in meV per formula unit": {"r²SCAN+rVV10": 0.2, "r²SCAN": 0.8, "PBEsol": 0.2, "LDA": -0.3, "HSE06": 0.8, "methods_agree_on_the_sign": "too close to tell"}, "the antipolar orthorhombic (Pbca) phase's energy over the polar phase's, in meV per formula unit": {"r²SCAN+rVV10": 2.8, "r²SCAN": 3.1, "PBEsol": 2.7, "LDA": 2.3, "HSE06": 3.5, "methods_agree_on_the_sign": "yes"}, "the tetragonal (P4₂/nmc) phase's energy over the polar phase's, in meV per formula unit": {"r²SCAN+rVV10": -11.8, "r²SCAN": -15.5, "PBEsol": -10.8, "LDA": -3.6, "HSE06": -15.5, "methods_agree_on_the_sign": "yes"}, "the non-polar orthorhombic (Pbcn) phase's energy over the polar phase's, in meV per formula unit": {"r²SCAN+rVV10": -9.4, "r²SCAN": -8.5, "PBEsol": -9.0, "LDA": -8.9, "HSE06": -10.5, "methods_agree_on_the_sign": "yes"}, "the polar phase's gap, in eV": {"r²SCAN+rVV10": -1.41, "r²SCAN": -1.4, "PBEsol": -1.22, "LDA": -1.2, "HSE06": -1.46, "methods_agree_on_the_sign": "yes"}, "the polar phase's last filled and first empty levels, in eV": {"HSE06": [0.07, -1.4]}}, "phases": {"polar orthorhombic (Pca2₁)": {"search": "PET-MAD relaxed 51 starts, of which 51 kept this phase, and r²SCAN+rVV10 refined 2.", "r²SCAN+rVV10": {"a_b_c_A": [5.224, 5.006, 5.035], "volume_per_cation_site_A3": 32.92, "by_element": {"Sc": {"coordination": 6.6, "bond_A": 2.153, "bader_charge_e": 2.13}, "Hf": {"coordination": 6.8, "bond_A": 2.129, "bader_charge_e": 2.73}, "Nb": {"coordination": 6.6, "bond_A": 2.044, "bader_charge_e": 2.88}, "O": {"coordination": 3.4, "bond_A": 2.123, "bader_charge_e": -1.35}}, "mean_anion_shifts_from_fluorite_A": {"tetragonal_along_a": 0.353, "polar_along_c": 0.285, "antipolar_along_c": 0.285}, "rms_shift_from_the_pure_phase_A": 0.05}, "r²SCAN": {"a_b_c_A": [5.241, 5.018, 5.052]}, "PBEsol": {"a_b_c_A": [5.221, 5.005, 5.033]}, "LDA": {"a_b_c_A": [5.174, 4.965, 4.988]}, "gap_eV": {"r²SCAN+rVV10": 3.57, "r²SCAN": 3.58, "PBEsol": 3.16, "LDA": 3.17, "HSE06": 4.68}}, "monoclinic (P2₁/c)": {"search": "PET-MAD relaxed 51 starts, of which 51 kept this phase, and r²SCAN+rVV10 refined 2.", "r²SCAN+rVV10": {"a_b_c_A": [5.25, 5.078, 5.174], "angles_deg": [90.0, 90.0, 99.3], "volume_per_cation_site_A3": 34.03, "by_element": {"Sc": {"coordination": 6.5, "bond_A": 2.143, "bader_charge_e": 2.12}, "Hf": {"coordination": 6.7, "bond_A": 2.124, "bader_charge_e": 2.72}, "Nb": {"coordination": 6.5, "bond_A": 2.043, "bader_charge_e": 2.88}, "O": {"coordination": 3.4, "bond_A": 2.12, "bader_charge_e": -1.35}}}, "r²SCAN": {"a_b_c_A": [5.285, 5.101, 5.171], "angles_deg": [90.0, 90.0, 99.5]}, "PBEsol": {"a_b_c_A": [5.261, 5.085, 5.165], "angles_deg": [90.0, 90.0, 99.6]}, "LDA": {"a_b_c_A": [5.203, 5.036, 5.131], "angles_deg": [90.0, 90.0, 99.6]}, "gap_eV": {"r²SCAN+rVV10": 3.49, "r²SCAN": 3.46, "PBEsol": 3.05, "LDA": 3.09, "HSE06": 4.58}, "last_filled_and_first_empty_levels'_shifts_from_the_polar_phase_eV": {"HSE06": [0.03, -0.07]}}, "antipolar orthorhombic (Pbca)": {"search": "PET-MAD relaxed 51 starts, of which 51 kept this phase, and r²SCAN+rVV10 refined 2.", "r²SCAN+rVV10": {"a_b_c_A": [5.209, 4.979, 5.039], "volume_per_cation_site_A3": 32.68, "by_element": {"Sc": {"coordination": 6.8, "bond_A": 2.161, "bader_charge_e": 2.14}, "Hf": {"coordination": 6.8, "bond_A": 2.131, "bader_charge_e": 2.73}, "Nb": {"coordination": 6.7, "bond_A": 2.051, "bader_charge_e": 2.89}, "O": {"coordination": 3.4, "bond_A": 2.125, "bader_charge_e": -1.35}}}, "r²SCAN": {"a_b_c_A": [5.219, 4.994, 5.054]}, "PBEsol": {"a_b_c_A": [5.207, 4.978, 5.037]}, "LDA": {"a_b_c_A": [5.166, 4.936, 4.992]}, "gap_eV": {"r²SCAN+rVV10": 3.61, "r²SCAN": 3.59, "PBEsol": 3.18, "LDA": 3.22, "HSE06": 4.72}, "last_filled_and_first_empty_levels'_shifts_from_the_polar_phase_eV": {"HSE06": [-0.13, -0.09]}}, "tetragonal (P4₂/nmc)": {"search": "PET-MAD relaxed 59 starts, of which 59 kept this phase, and r²SCAN+rVV10 refined 11.", "r²SCAN+rVV10": {"a_b_c_A": [5.183, 5.049, 5.05], "volume_per_cation_site_A3": 33.03, "by_element": {"Sc": {"coordination": 6.2, "bond_A": 2.148, "bader_charge_e": 2.14}, "Hf": {"coordination": 6.6, "bond_A": 2.131, "bader_charge_e": 2.74}, "Nb": {"coordination": 4.6, "bond_A": 1.937, "bader_charge_e": 2.85}, "O": {"coordination": 3.2, "bond_A": 2.118, "bader_charge_e": -1.35}}, "rms_shift_from_the_pure_phase_A": 0.19, "share_of_Hf_and_Zr_with_eight_bonds_of_those_that_vacancies_allow": 0.75}, "r²SCAN": {"a_b_c_A": [5.211, 5.059, 5.065]}, "PBEsol": {"a_b_c_A": [5.176, 5.046, 5.051]}, "LDA": {"a_b_c_A": [5.112, 5.005, 5.008]}, "gap_eV": {"r²SCAN+rVV10": 3.78, "r²SCAN": 3.77, "PBEsol": 3.34, "LDA": 3.32, "HSE06": 4.89}, "last_filled_and_first_empty_levels'_shifts_from_the_polar_phase_eV": {"HSE06": [-0.11, 0.1]}}, "non-polar orthorhombic (Pbcn)": {"search": "PET-MAD relaxed 51 starts, of which 51 kept this phase, and r²SCAN+rVV10 refined 2.", "r²SCAN+rVV10": {"a_b_c_A": [5.709, 4.888, 5.194], "volume_per_cation_site_A3": 36.23, "by_element": {"Sc": {"coordination": 5.9, "bond_A": 2.106, "bader_charge_e": 2.15}, "Hf": {"coordination": 5.8, "bond_A": 2.079, "bader_charge_e": 2.74}, "Nb": {"coordination": 5.6, "bond_A": 1.983, "bader_charge_e": 2.9}, "O": {"coordination": 2.9, "bond_A": 2.073, "bader_charge_e": -1.36}}}, "r²SCAN": {"a_b_c_A": [5.734, 4.893, 5.211]}, "PBEsol": {"a_b_c_A": [5.711, 4.891, 5.189]}, "LDA": {"a_b_c_A": [5.642, 4.866, 5.138]}, "gap_eV": {"r²SCAN+rVV10": 4.07, "r²SCAN": 4.05, "PBEsol": 3.65, "LDA": 3.7, "HSE06": 5.18}, "last_filled_and_first_empty_levels'_shifts_from_the_polar_phase_eV": {"HSE06": [-0.37, 0.13]}}}, "r²SCAN+rVV10_structure_of_the_polar_phase": {"cell_A": [[10.448, 0.0, 0.0], [0.0, 10.013, 0.0], [0.0, 0.0, 10.071]], "fractional_positions": {"Sc": "0.0165 0.0083 0.0019; 0.5192 0.5040 0.5019", "Hf": "0.0173 0.0092 0.4993; 0.9833 0.2395 0.2489; 0.9850 0.2392 0.7506; 0.0151 0.5092 0.0006; 0.0148 0.5086 0.5000; 0.9833 0.7437 0.2518; 0.9818 0.7430 0.7522; 0.2325 0.0095 0.2474; 0.2321 0.0089 0.7515; 0.2634 0.2389 0.9966; 0.2681 0.2416 0.4989; 0.2331 0.5080 0.7508; 0.2673 0.7443 0.9975; 0.2652 0.7406 0.5001; 0.5155 0.0093 0.0015; 0.5150 0.0085 0.4976; 0.4857 0.2434 0.2536; 0.4841 0.2410 0.7499; 0.5165 0.5084 0.9986; 0.4846 0.7396 0.2507; 0.7346 0.0101 0.2491; 0.7368 0.0096 0.7535; 0.7675 0.2411 0.0008; 0.7666 0.2418 0.5012; 0.7323 0.5100 0.2513; 0.7325 0.5080 0.7489; 0.7685 0.7441 0.0004; 0.7642 0.7403 0.4994", "Nb": "0.2337 0.5098 0.2488; 0.4840 0.7384 0.7448", "O": "0.1332 0.1501 0.1265; 0.1187 0.1457 0.3749; 0.1331 0.1446 0.6241; 0.1213 0.1481 0.8731; 0.0682 0.4163 0.1876; 0.1866 0.4137 0.4246; 0.0668 0.4101 0.6800; 0.1847 0.4130 0.9327; 0.1398 0.6416 0.1289; 0.1163 0.6440 0.3745; 0.1340 0.6437 0.6254; 0.1161 0.6455 0.8770; 0.0683 0.9096 0.1847; 0.1856 0.9102 0.4312; 0.0682 0.9086 0.6787; 0.1859 0.9104 0.9294; 0.3822 0.1129 0.1257; 0.3679 0.1020 0.3749; 0.3829 0.1028 0.6253; 0.3682 0.1030 0.8756; 0.3115 0.3503 0.1860; 0.4338 0.3360 0.4317; 0.3160 0.3397 0.6806; 0.4321 0.3395 0.9317; 0.3806 0.6016 0.1257; 0.3577 0.6050 0.3697; 0.3870 0.6096 0.6266; 0.3688 0.6071 0.8723; 0.3203 0.8428 0.1748; 0.4340 0.8364 0.4320; 0.3196 0.8352 0.6860; 0.4382 0.8364 0.9240; 0.6326 0.1459 0.1256; 0.6172 0.1448 0.3751; 0.6329 0.1386 0.6259; 0.6158 0.1457 0.8762; 0.5649 0.4109 0.1795; 0.6860 0.4085 0.4287; 0.5684 0.4084 0.6845; 0.6846 0.4136 0.9326; 0.6316 0.6455 0.1226; 0.6179 0.6465 0.3743; 0.6297 0.6493 0.6283; 0.6124 0.6492 0.8709; 0.5650 0.9115 0.1829; 0.6837 0.9120 0.4339; 0.5612 0.9010 0.6857; 0.6841 0.9138 0.9347; 0.8809 0.1057 0.1256; 0.8679 0.1052 0.3751; 0.8843 0.1033 0.6252; 0.8651 0.1093 0.8730; 0.8187 0.3423 0.1806; 0.9365 0.3373 0.4330; 0.8167 0.3387 0.6815; 0.9363 0.3398 0.9327; 0.8852 0.6076 0.1255; 0.8671 0.6039 0.3757; 0.8815 0.6049 0.6252; 0.8653 0.6038 0.8758; 0.8148 0.8386 0.1833; 0.9334 0.8385 0.4324; 0.8139 0.8394 0.6819; 0.9325 0.8393 0.9294"}}, "run_times": ["one phase's search with PET-MAD, and its r²SCAN+rVV10 relaxations in our DFT code, 20 runs (96 atoms): 106 to 902 s each on 8 vCPUs (AMD EPYC).", "tighter r²SCAN+rVV10 relaxations of the phases in our DFT code, 15 runs (96 atoms): 70 to 196 s each on 8 vCPUs (AMD EPYC, Intel Xeon).", "r²SCAN+rVV10 single points in our DFT code, with a search for lower electronic states and Bader charges (96 atoms): 1,089 s on 16 vCPUs (AMD EPYC).", "the phases, bands and saddle relaxed again in r²SCAN, in our DFT code, with steps from PET-MAD (96 atoms): 2,549 s on 8 vCPUs (AMD EPYC).", "tighter r²SCAN relaxations of the phases in our DFT code (96 atoms): 469 s on 8 vCPUs (Intel Xeon).", "r²SCAN single points in our DFT code, with a search for lower electronic states (96 atoms): 439 s on 16 vCPUs (AMD EPYC).", "the phases, bands and saddle relaxed again in PBEsol, in our DFT code, with steps from PET-MAD (96 atoms): 1,364 s on 8 vCPUs (AMD EPYC).", "tighter PBEsol relaxations of the phases in our DFT code (96 atoms): 451 s on 8 vCPUs (Intel Xeon).", "PBEsol single points in our DFT code, with a search for lower electronic states (96 atoms): 146 s on 16 vCPUs (AMD EPYC).", "the phases, bands and saddle relaxed again in LDA, in our DFT code, with steps from PET-MAD (96 atoms): 2,072 s on 8 vCPUs (AMD EPYC).", "tighter LDA relaxations of the phases in our DFT code (96 atoms): 283 s on 8 vCPUs (AMD EPYC).", "LDA single points in our DFT code, with a search for lower electronic states (96 atoms): 154 s on 16 vCPUs (AMD EPYC).", "HSE06 single points in our DFT code, with a search for lower electronic states (96 atoms): 92 s on one H200.", "r²SCAN+rVV10 single points in our DFT code, with a search for lower electronic states, 3 runs (96 atoms): 85 to 230 s each on 16 vCPUs (AMD EPYC).", "HSE06 single points in our DFT code, with a search for lower electronic states (96 atoms): 84 s on one H100."]}